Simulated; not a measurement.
{"formula": "Ru2Si3", "space_group": "P-4c2", "property": "spin–orbit splittings at the band edges", "method": {"name": "r²SCAN with spin–orbit coupling", "program": "dft", "known_error": "In our tests on 11 semiconductors with no atom heavier than tellurium, r²SCAN's split-off energies were typically 5% under the measured ones (in Carrier and Wei, arXiv:cond-mat/0403409), while its gaps are usually too narrow, and its spin splittings have had only one test against measurement (Sakano et al., arXiv:1205.3005)."}, "notes": ["The bands, and so the gap, were made self-consistent with spin–orbit coupling, with no atom moved.", "The remaining notes are on the crystal's structure and ground state.", "A real form can lie above another if it is made at high pressure or temperature. DFT can also misrank two forms, as r²SCAN puts rutile above anatase, and hcp Co above bcc.", "In an intermetallic compound, boride, carbide or silicide of a transition metal, the gap in r²SCAN can be too wide as well as too narrow."], "structure": {"cell": {"a": 5.568, "c": 8.861}, "sites": [["Ru", "2a", 0, 0, 0.25], ["Ru", "2d", 0.5, 0.5, 0], ["Ru", "4i", 0, 0.5, 0.1275], ["Si", "4e", 0.3286, 0.3286, 0.25], ["Si", "8j", 0.1443, 0.2963, 0.907]], "relaxed_in": "r²SCAN", "starting_structure": "a calculated one from the Materials Project"}, "values": {"r²SCAN_gap_without_the_coupling_eV": 0.52, "r²SCAN_gap_with_the_coupling_eV": 0.52, "valence_top_at": "Γ", "conduction_bottom_at": "Γ", "valence_spin_splitting_meV": 0, "valence_spin_splitting_coefficient_α_eV_Å": "under 0.05", "conduction_spin_splitting_meV": 0, "conduction_spin_splitting_coefficient_α_eV_Å": "under 0.05"}, "measured": ["Measured: band gap 0.44 eV (tetragonal, high-temperature phase, above 1200 K, high-temperature resistivity).", "Measured: band gap 0.44 eV (tetragonal (high-temperature), high-temperature phase, from resistivity, resistivity vs temperature).", "Measured: band gap 0.44 eV (high-temperature, thermal gap)."], "ground_state": {"method": "r²SCAN", "program": "dft", "energy_above_hull_meV_per_atom": 27, "magnetic_order": "none"}, "notes_on_the_results": {"notes": ["Without the coupling, neither edge is a threefold level that lies clear of the other bands, so no split-off energy is given.", "Spins at the valence edge: the band's two branches lie within 1 meV of each other. Near Γ they have no splitting that is linear in k, or one with a coefficient under 0.05 eV Å.", "Spins at the conduction edge: the band's two branches lie within 1 meV of each other. Near Γ they have no splitting that is linear in k, or one with a coefficient under 0.05 eV Å.", "The remaining notes are on the crystal's structure and ground state.", "The crystal lies 27 meV per atom above another structure of this formula, one from the Materials Project in space group Pbcn."]}, "run_times": {"this_property": ["r²SCAN+SOC single point with band energies (20 atoms, 75 k-points, with a search for the band edges over many further k-points): 56 s on 16 vCPUs (AMD EPYC)."]}}